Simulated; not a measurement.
{"formula": "NaAg(BF4)2", "space_group": "R-3", "property": "effective masses", "method": {"name": "r²SCAN without spin–orbit coupling or phonons, as the bare bands' conductivity masses, averaged over each edge's carriers at 300 K", "program": "The DFT code and BoltzTraP2 26.3.1", "known_error": "We have no test on bands as narrow as its holes', whose masses depend strongly on the functional, and whose real carriers often hop as small polarons, while in our tests the electrons' masses of 12 semiconductors were 8% off HSE06's."}, "notes": ["A carrier's mass is the harmonic mean over directions.", "The distance to the next band is the least at one k-point, among the states within 0.1 eV of the edge.", "Spin–orbit coupling splits a degenerate valence top, and can make the holes' density-of-states mass lighter.", "Values are capped at 50 mₑ. A heavier mass is only rough, and the interpolation's noise can make it far too light.", "Coordinates of k are in the reciprocal axes of the conventional cell.", "The remaining notes are on the crystal's structure and ground state.", "r²SCAN puts Cu's and Ag's filled d levels too high, so such a compound's gap is typically 1 to 2 eV too narrow, and can close."], "values": {"electron_mass_mₑ": 0.83, "electron_masses_by_direction_mₑ": {"in the ab plane": 0.79, "along c": 0.92}, "electron_density_of_states_mass_mₑ": 0.81, "effective_density_of_conduction_states_at_300_K_per_cm3": 1.8e+19, "conduction_bottom_at": "Γ", "distance_to_the_next_conduction_band_eV": 4.23, "hole_mass_mₑ": "over 50", "hole_masses_by_direction_mₑ": {"in the ab plane": "over 50", "along c": "over 50"}, "hole_density_of_states_mass_mₑ": "over 50", "valence_top_at": "zone-boundary point k = (0, 0, 1.5)", "distance_to_the_next_valence_band_eV": 0.0}, "structure": {"cell": {"a": 5.031, "c": 18.737}, "sites": [["Na", "3a", 0, 0, 0], ["Ag", "3b", 0, 0, 0.5], ["B", "6c", 0, 0, 0.264], ["F", "6c", 0, 0, 0.3385], ["F", "18f", 0.0358, 0.4655, 0.4276]], "relaxed_in": "r²SCAN", "starting_structure": "a calculated one from the Alexandria database"}, "ground_state": {"method": "r²SCAN", "program": "dft", "energy_above_hull_meV_per_atom": 22, "magnetic_order": "none"}, "notes_on_the_results": {"notes": ["The valence band comes within 0.02 eV of its top at Γ too.", "Holes, whose edge lies at the zone-boundary point k = (0, 0, 1.5): 170 mₑ in the ab plane and 2000 along c, with a harmonic mean of 240. Their band comes within 0.02 eV of that edge at Γ, where the gap counts as direct. Their density-of-states mass, with all bands and valleys, is 72 mₑ. Two bands meet at the edge, to within 5 meV."]}, "run_times": {"this_property": ["r²SCAN single point with band energies, 3 runs (12 atoms, 81 k-points): from 5 s (bands at 38 k-points) to 12 s (bands at 78 k-points) on 4 vCPUs (Intel Xeon), summing to 25 s.", "r²SCAN single point with band energies, 2 runs (12 atoms, 81 k-points, bands at 320 k-points): 10 to 11 s each on 16 vCPUs (Intel Xeon).", "BoltzTraP2, band interpolation and Boltzmann transport (12 atoms, 6 bands, 158 irreducible k-points): 7 s on 4 vCPUs (Intel Xeon).", "Together these used 7.7 vCPU-minutes."]}}